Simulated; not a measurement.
{"formula": "Ca3AlAs3", "space_group": "Pnma", "property": "refractive index and optical absorption", "method": {"name": "r²SCAN by independent particles, moved to HSE06's gap, without excitons, local fields, phonons or spin–orbit coupling", "program": "dft", "known_error": "In our tests on 54 crystals with direct gaps over 1.2 eV, it missed the refractive index measured below the gap by 3% on average, while Abbe numbers were about a quarter too high, and absorption near the edge was often only half the measured."}, "notes": ["The onsets share the error of HSE06's gap. In our tests on 150 semiconductors to which it gave 1 to 4 eV, HSE06 missed the measured gap by 0.3 eV on average, and was up to about 1 eV too narrow in ionic ones."], "caution": "Some of these results are doubtful; see the notes after them.", "values": {"refractive_index_at_long_wavelengths": 2.91, "electronic_permittivity": 8.45, "refractive_index_at_589_nm": 3.39, "refractive_index_at_589_nm_by_polarisation": {"along a": 3.38, "along b": 3.39, "along c": 3.39}, "birefringence_at_long_wavelengths": 0.026, "birefringence_at_589_nm": 0.016, "abbe_number": null, "onset_of_direct_absorption_at_1_per_μm_eV": 1.88, "onset_above_band_gap_eV": 0.53, "onset_of_direct_absorption_at_10_per_μm_eV": 2.68, "direct_absorption_at_589_nm_per_μm": 1.8, "efficiency_of_an_ideal_solar_cell_0.5_μm_thick_by_direct_absorption_percent": 18.2}, "structure": {"cell": {"a": 12.234, "b": 4.194, "c": 13.418}, "sites": [["Ca", "4c", 0.0678, 0.25, 0.1061], ["Ca", "4c", 0.2725, 0.25, 0.2876], ["Ca", "4c", 0.3526, 0.25, 1.0001], ["Al", "4c", 0.0597, 0.25, 0.7026], ["As", "4c", 0.0416, 0.25, 0.351], ["As", "4c", 0.1022, 0.25, 0.8847], ["As", "4c", 0.2452, 0.25, 0.6251]], "relaxed_in": "r²SCAN", "starting_structure": "a calculated one from the Materials Project"}, "ground_state": {"method": "r²SCAN", "program": "dft", "energy_above_hull_meV_per_atom": 0, "magnetic_order": "none"}, "notes_on_the_results": {"notes": ["Every transition is moved up by 0.27 eV, which makes the least direct gap 1.35 eV, as in HSE06. That is also its band gap.", "The transition across r²SCAN's least direct gap, at Γ, is forbidden or nearly so: its Kane energy 2|p|²/m is under 0.01 eV. The first transition at that point whose mean Kane energy is 1 eV or more lies 0.50 eV higher.", "Direct absorption that is under 1 per μm, but can still matter in a thick piece, begins at the least direct gap of 1.35 eV.", "Some polarisation reaches 1 per μm at 1.69 eV, and at 1.97 eV all of them do, a spread of 0.28 eV. By axis, it is first reached at 1.97 eV along a, 1.69 eV along b and 1.87 eV along c.", "Up to 8 eV, the mean ε₂, smoothed, has a peak of 15 at 4.2 eV.", "Light of 589 nm lies above the direct gap, so the index there is the real part of a complex one, which we haven't tested and which can change fast with the wavelength. The mean index rises by 0.4766 from 656 to 486 nm, for an Abbe number of 5.0, which doesn't count, since the crystal absorbs at or near those wavelengths.", "Sunlight (AM1.5G) offers 34.7 mA/cm² above the band gap of 1.35 eV, of which a film 500 nm thick on a mirror, with no reflection at its front, absorbs 19.0. With only the radiative loss of a perfect absorber with that gap, a film's efficiency would be 18.2%.", "Spin–orbit coupling, which is left out, narrows the band gap by 0.07 eV, and may move the onsets by as much.", "The remaining notes are on the crystal's structure and ground state.", "Learned potentials relaxed some other structures of this formula and put them higher, and DFT didn't calculate them, so one may still be lower.", "At its size, the gap in r²SCAN is typically 20 to 40% too narrow, by our tests, and can be under half the real one."]}, "run_times": {"this_property": ["HSE06 single point (28 atoms, 12 k-points): 24 s on 32 vCPUs (AMD EPYC).", "r²SCAN single point with independent-particle optics (28 atoms, 32 k-points, 186 empty bands): 13 min on 16 vCPUs (AMD EPYC).", "r²SCAN single point with independent-particle optics (28 atoms, 32 k-points, 1 k-point for the optics, 102 empty bands): 67 s on 4 vCPUs (AMD EPYC).", "Together these used 3.7 vCPU-hours."]}}